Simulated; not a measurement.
{"formula": "AgCuCdSiS4", "space_group": "I-4", "property": "point defect", "of": {"defect": "Al on Si's site"}, "method": {"name": "DD-RSH-CAM supercell at one k-point, with the atoms held where r²SCAN left them after a search in PBEsol, and corrected for its size", "program": "VASP 6.6.1, with our DFT code for the band gap and the permittivities, and pydefect 0.10.1 for the correction", "known_error": "Four deep acceptors' levels were 0.4 to 1.2 eV deeper than measured."}, "notes": ["Charges from +1 to −1 were calculated, in a supercell of 48 atoms whose images lie 10.3 Å apart. There, at one mean-value k-point, away from Γ, VASP relaxed eight defect structures with PBEsol, and then, with r²SCAN, the best at each charge that the defect held. A relaxation stops, often at its first step in the second functional, once it is predicted to gain under 4 meV more in the first or 8 meV in the second, and that gain is counted. One that runs out of steps may have up to 50 meV left. The size correction (after Kumagai and Oba) uses a static permittivity of 8.5 to 9.9 by axis.", "Only the nearest neighbours are listed, so longer bonds may be left out.", "The remaining notes are on the crystal's structure and ground state.", "r²SCAN puts Cu's and Ag's filled d levels too high, so such a compound's gap is typically 0.6 to 1.1 eV too narrow, and can close."], "caution": "Some of these results are doubtful; see the notes after them.", "values": {"host_band_gap_eV": 2.72, "stable_charges": [0, -1], "transition_levels": [{"charges": "0/-1", "above_valence_band_eV": 1.09, "below_conduction_band_eV": 1.62}]}, "structure": {"cell": {"a": 5.555, "c": 10.663}, "sites": [["Ag", "2a", 0, 0, 0], ["Cu", "2b", 0, 0, 0.5], ["Cd", "2c", 0, 0.5, 0.25], ["Si", "2d", 0, 0.5, 0.75], ["S", "8g", 0.1992, 0.2644, 0.6291]], "relaxed_in": "r²SCAN", "starting_structure": "a calculated one from the Open Quantum Materials Database"}, "ground_state": {"method": "r²SCAN", "program": "our DFT code", "energy_above_hull_meV_per_atom": 11, "magnetic_order": "none"}, "notes_on_the_results": {"notes": ["VASP then ran DD-RSH-CAM on two of the defect's structures and on the perfect cell, with the atoms held. Those are the states that were stable in r²SCAN or might become so, and the hybrid hasn't tested any other charge. The valence-band top is the perfect cell's highest level, moved by r²SCAN's step from its k-point to the true top, and the gap of 2.7 eV is DD-RSH-CAM's by our DFT code. DD-RSH-CAM's share of exact exchange falls from 100% at short range to 16% at long range, which is the inverse of the crystal's electronic permittivity, and is half way between at 0.4 Å. In our tests DD-RSH-CAM gives Cu₂O its measured gap, but makes those of CuCl, CuBr and CuI 0.5 to 0.8 eV too wide.", "As the Fermi level rises through the gap, the defect's charge goes from 0 to −1. (0/−1) lies 1.09 eV above the valence-band top and 1.62 eV below the conduction-band bottom. No positive state was found to be stable in the gap.", "Counting from the valence-band top, the study from r²SCAN's energies, in HSE06's gap of 2.1 eV, has (0/−1) at 0.17 eV. That puts (0/−1) 1.95 eV below HSE06's conduction-band bottom.", "At a charge of −1, it has 4 S at 2.24 Å, where Si had 4 S at 2.14 Å. At a charge of 0, with one unpaired electron and 89% of the atoms' spin on one Cu, it has 4 S at 2.25 Å, where Si had 4 S at 2.14 Å.", "At a charge of 0, DD-RSH-CAM leaves a force of 0.8 eV/Å, net of any in the perfect cell, on an atom, so that state might gain up to some tenths of an eV by relaxing."]}, "run_times": {"this_property": ["Our DFT code, r²SCAN DFPT permittivity and Born charges with their ground state (8 atoms, 128 k-points, further k-points of its own for the field's response): 30 s on 16 vCPUs (AMD EPYC).", "Our DFT code, RPA@r²SCAN dielectric matrix at one q-point with its ground state (8 atoms, 4 k-points, 686 empty bands, 150 eV screening cutoff): 12 s on 16 vCPUs (AMD EPYC).", "Our DFT code, DD-RSH-CAM single point (8 atoms, 5×5×5 k-mesh): 64 s on 16 vCPUs (AMD EPYC).", "Our DFT code, DD-RSH-CAM's screened stand-in single point with band energies (8 atoms, 5×5×5 k-mesh, bands at 1 k-point): 93 s on 16 vCPUs (AMD EPYC).", "Our DFT code, r²SCAN single point (8 atoms, 4×4×4 k-mesh): 8 s on 4 vCPUs (AMD EPYC).", "Our DFT code, HSE06 single point with band energies (8 atoms, 5×5×5 k-mesh, bands at 1 k-point): 57 s on 16 vCPUs (AMD EPYC).", "Our DFT code, r²SCAN single point with band energies (8 atoms, 128 k-points, bands at 4 k-points): 10 s on 4 vCPUs (AMD EPYC).", "Our DFT code, r²SCAN DFPT Γ-point phonons, permittivity and Born charges with their ground state (8 atoms, 128 k-points, further k-points of its own for the field's response): 43 s on 16 vCPUs (AMD EPYC).", "pydefect, finite-size charge corrections, 8 runs: 2 to 3 s each on 4 vCPUs (AMD EPYC), summing to 20 s.", "Its runs, timed or not, include those on the perfect crystal, and the semilocal search for the defect's structures."]}}